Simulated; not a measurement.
{"step": "Al(CH3)2Cl* → Al(CH3)2* + Cl*", "covered_by": "Al*, 24 in the cell, or 17.5 a nm²", "face": "γ-TiAl(110)", "about": "Part of a network of reactions for the thermal atomic layer deposition of TiAl on itself. The slab was cut from the crystal at rev-vdW-DF2's lattice (a = 2.808, c = 4.064 Å), and is 8.4 Å thick, with its lowest 57% of atoms held and Al outermost. Its indices are those of the usual four-atom cell, whose a is √2 times that one. In rev-vdW-DF2 it had the lowest surface energy, by only 1 to 3%, of 8 endings of 5 low-index faces that aren't polar, each in its smallest cell, at chemical potentials midway between those of the film's equilibria with its two neighbouring solids. In rev-vdW-DF2's tests of this slab with Cl, CO and an adatom, a finer k-mesh than the energies' moved an energy of adsorption by up to 0.02 eV (1.3%), a wider cell (where the site was the same) by 0.02 eV (1.4%), and more held layers by 0.09 eV (6.0%), where the percentages are of those energies' mean size. The film is taken to be this form of the crystal, though it may grow in another, or be amorphous. The clean slab has no moment in rev-vdW-DF2, but r²SCAN+rVV10 has a magnetic state that is 5 meV an atom lower, which isn't used.", "method": "Plane-wave PAW DFT in our DFT code. rev-vdW-DF2 made the structures and vibrations, from starts that learned potentials proposed, and r²SCAN+rVV10, optB88-vdW and RPBE are single points on those structures. optB88-vdW is close kin to rev-vdW-DF2, so their agreement shows little. RPBE has no dispersion, so it binds large fragments too weakly, to the slab and to each other. A star marks what is adsorbed. Energies are electronic, with no zero-point energy unless they say so. PET-MAD ran with D3 dispersion. The slab is Al48Ti36, with its lowest 48 atoms held, in a cell of 1.37 nm² by 30 Å, with a dipole correction. Its k-mesh is 2×2 shifted for structures and 3×3 for energies, which are extrapolated from a Gaussian smearing of 0.2 eV. Each energy had a search for lower electronic states. rev-vdW-DF2's also tested for a magnet, and the other methods have spin only where it found one. In a bond or a structure the slab's atoms are marked (s) and the layer's (l), and z is from the slab's highest atom under the layer alone. Atoms count as bonded within 1.22 times the sum of their covalent radii plus 0.1 Å, and hollows of different stacking aren't told apart. Wavenumbers are with the slab held still, so by the reduced mass the stretch of a bond to one of its atoms is too low, by up to about half where that atom is much the lighter. The layer is held still too, so the stretch of a heavy atom's bond to one of its light atoms can be several times too low. The layer serves as the surface. Its atoms stay near their places in the lowest arrangement found in which all touch the slab, and none of the slab's moves by over about 1.8 Å. Each energy is taken against that layer alone. Whatever the equation names is added to the whole layer. Whether such a layer would form, or last at a process's temperature, isn't tested here. Each reactant and product is at its lowest found, in a cell of its own with the whole layer.", "the_layer_alone_in_rev-vdW-DF2": {"copies_by_their_bonds": {"Al to 4 Al and 1 Ti": 12, "Al to 1 Al": 12}, "contacts_of_bonding_length_between_copies": {"Al–Al": 72}}, "search": "The learned potential PET-MAD began 18 scans and 40 guesses with the bonds half made, and refined the lowest. DFT tried 3 of its lowest paths, and a lower one may exist. Moves between sites are taken to be faster than the step.", "known_errors": ["Against 15 barriers of small molecules on Ru, Rh, Ir and NiAl, derived from measurements (three are those of functionals that match molecular beams, one of them RPBE), the mean absolute error was 0.41 eV (46% of the mean size) in rev-vdW-DF2, 0.50 (55%) in r²SCAN+rVV10, 0.35 (39%) in optB88-vdW and 0.16 (18%) in RPBE. On average rev-vdW-DF2 put the 7 from the gas 0.56 eV (77%) too low, the 5 splittings on the surface 0.29 eV (31%) too low and the 3 recombinations 0.28 eV (22%) too high. In rev-vdW-DF2, 29 differences between them of over 0.2 eV (0.87 on average) were 58% off, and 86% had the right sign. So rev-vdW-DF2 missed our pass mark (0.2 eV and 25%, with differences under 50% off and 85% right in sign). RPBE met it. Trends between faces are barely tested. No measured case had a halogen, a precursor or a large ligand, or was on Mo or a silicide.", "In all 26 whole reactions that were checked against tabulated enthalpies (of metal halides, carbonyls and RuO₄), all four methods put the way from the gaseous precursor to the film too far uphill, by a mean 1.6 to 1.9 eV a molecule (47% to 57% of the mean size). Their spread doesn't show this error, and how it's shared among the steps is unknown.", "That check is of clean faces. Among spectators only two values were checked, water's binding among O on Ru and CO's barrier to burning among O on Rh (with 0.44 of a layer, against the measured 0.5), and the mean absolute error was 0.18 eV (20% of the mean size) in rev-vdW-DF2, 0.33 (37%) in r²SCAN+rVV10, 0.18 (21%) in optB88-vdW and 0.27 (30%) in RPBE. These are too few for a pass.", "A lower arrangement may exist. A fragment that is no step's reactant has seldom had such a start.", "Of 161 random states and tops on covered faces, a search twice as long from another seed found one lower by over 0.1 eV for 29 (18%), by 1.12 eV at most, and only a higher one for 25. It found one for 1 of the 2 that had none.", "In 14 random cases with no spin in the narrower cells, VASP's r²SCAN+rVV10 gave the saddles' heights over their two ends within 0.008 eV of this program's on average (1.0% of their mean size), and 0.04 eV at worst."], "outcome": "The top is a saddle that was converged on DFT's forces, with a negative curvature along its mode. DFT relaxations from its two sides gave the structures before and after it. Those could stop at 0.05 eV/Å, so either may be a shelf and no true minimum.", "top_above_the_reactants_eV": {"covered": {"rev-vdW-DF2": 0.32, "r²SCAN+rVV10": 0.37, "optB88-vdW": 0.32, "RPBE": 0.3, "range": "0.07 eV, 21% of their mean size (0.05 eV without RPBE)"}, "clean": {"rev-vdW-DF2": 0.2, "r²SCAN+rVV10": 0.25, "optB88-vdW": 0.21, "RPBE": 0.21}}, "top_above_the_free_molecule_eV": {"covered": {"rev-vdW-DF2": -0.79, "r²SCAN+rVV10": -0.81, "optB88-vdW": -0.88, "RPBE": -0.12, "range": "0.76 eV, 117% of their mean size (0.09 eV without RPBE)", "signs": "agree"}, "clean": {"rev-vdW-DF2": -1.11, "r²SCAN+rVV10": -1.24, "optB88-vdW": -1.08, "RPBE": -0.29}}, "rise_of_the_top_from_the_clean_face_eV": {"rev-vdW-DF2": 0.31, "r²SCAN+rVV10": 0.43, "optB88-vdW": 0.2, "RPBE": 0.17, "range": "0.26 eV, 94% of their mean size (0.23 eV without RPBE)", "signs": "agree"}, "rates": {"about": "By transition-state theory, at kT/h over the highest in free energy of the top and the two sides, with no tunnelling, diffusion or count of equivalent paths. Where two fragments meet, a constant is per site, and is to be multiplied by both coverages. The adsorbate's atoms vibrate harmonically on a rigid slab, with imaginary modes and those under 50 cm⁻¹ raised to that, which understates the entropy of what is loosely bound. They leave out the layer's own vibrations and the entropy of its arrangements. The products apart have no energy here, so no rise to them is counted.", "°C": [200, 300, 400], "forward": {"rev-vdW-DF2_zero_point_change_to_the_top_eV": -0.02, "rev-vdW-DF2_prefactor_over_the_top_at_300_°C_per_s": "3.5e+13", "log10_rate_constant_per_s": {"rev-vdW-DF2": [10.4, 10.9, 11.4], "r²SCAN+rVV10": [9.8, 10.5, 11.0], "optB88-vdW": [10.4, 11.0, 11.4], "RPBE": [10.6, 11.1, 11.5], "range": [0.8, 0.6, 0.5], "range_without_RPBE": [0.6, 0.5, 0.4]}}, "from_the_gas": {"about": "Of an ideal gas that is trapped at every collision, and then either leaves or takes this step, on 15 sites a nm².", "collisions_per_site_and_s_at_10_Pa": [8400.0, 7600.0, 7000.0], "log10_chance_per_collision": {"rev-vdW-DF2": [0.0, 0.0, 0.0], "r²SCAN+rVV10": [0.0, 0.0, 0.0], "optB88-vdW": [0.0, 0.0, 0.0], "RPBE": [-2.7, -2.8, -2.8], "range": [2.7, 2.8, 2.8], "range_without_RPBE": [0.0, 0.0, 0.0]}}}, "in_rev-vdW-DF2": {"apart": {"Al(CH3)2Cl*": "Al to 1 Al; Cl to 1 Al", "Al(CH3)2*": "Al to 2 Al"}, "along_the_path": {"before": {"eV_against_the_top_on_the_structures_mesh": -0.31, "parting_Al1–Cl10_Å": 2.4, "bonded": "Al to 1 Al; Cl to 1 Al"}, "top": {"eV_against_the_top_on_the_structures_mesh": 0.0, "parting_Al1–Cl10_Å": 3.49, "bonded": "Al to 2 Al; Cl to 1 Al"}, "after": {"eV_against_the_top_on_the_structures_mesh": -0.02, "parting_Al1–Cl10_Å": 4.14, "bonded": "Al to 2 Al; Cl to 1 Al"}}, "at_the_top": {"bonds_to_the_slab_Å": {"Al1–Al(l)": [2.61, 3.13], "Cl10–Al(l)": [2.19]}, "own_bonds_Å": {"Al1–C2": 1.97, "Al1–C6": 1.97}, "bader_charge_e": -0.43, "bader_charges_e": {"Al1": 1.87, "C2": -0.73, "C6": -0.73, "Cl10": -0.83}, "work_function_eV": {"the_layer_alone": 4.44, "with_it": 4.63}, "wavenumbers_cm-1": "55i 33i 20 42 49 59 66 106 111 127 217 276 541 571 598 643 667 697 1161 1167 1387 1390 1392 1397 2919 2924 2995 2996 3004 3004", "structure_Å": "Al1 0.00 0.00 5.25; C2 -1.74 0.10 6.15; H3 -1.64 0.52 7.17; H4 -2.18 -0.91 6.25; H5 -2.47 0.72 5.60; C6 1.75 0.09 6.15; H7 1.64 0.47 7.18; H8 2.19 -0.92 6.21; H9 2.47 0.73 5.62; Cl10 0.00 -3.49 5.18; Al(l) 0.00 2.06 2.89; Al(l) 0.00 -0.80 2.76; Al(l) 0.00 -3.73 3.00"}}, "notes": ["Where a top lies below the reactants or the products, the barrier is only the rise to the higher of those."], "doubts": ["Some of these results are doubtful; see the notes after them."], "notes_on_the_results": {"doubts": ["In rev-vdW-DF2 1 of 5 starts of Al(CH3)2Cl* didn't stay as they were. The lowest of those became Al(CH3)Cl* + CH3*, 0.20 eV above the given state, which may be short-lived.", "In rev-vdW-DF2 1 of 4 starts of Al(CH3)2* didn't stay as they were. The lowest of those became Al(CH3)* + CH3*, 0.06 eV below the given state, which may be short-lived.", "In rev-vdW-DF2 5 of 7 starts of Al(CH3)2* on the clean face didn't stay as they were. The lowest of those became Al(CH3)* + CH3*, 0.29 eV below the given state, which may be short-lived."]}, "run_times": ["a search for a fragment's layers with the learned potential PET-MAD (114 atoms): 3,559 s on 16 vCPUs (AMD EPYC).", "anneals by molecular dynamics, and relaxations with a learned potential, and not DFT (108 atoms): 106 s on one shared H100.", "relaxations with a learned potential, and not DFT (108 atoms): 1 s on one shared H100.", "rev-vdW-DF2 relaxation of a slab in our DFT code (108 atoms): 40 s on 16 vCPUs (AMD EPYC).", "rev-vdW-DF2 single point on a slab in our DFT code, with a search for lower electronic states, 4 runs (108 to 118 atoms): 25 to 766 s each on 16 vCPUs (AMD EPYC, Intel Xeon).", "a search for a fragment's poses with the learned potential PET-MAD (118 atoms): 1,102 s on 16 vCPUs (AMD EPYC).", "a search for a step's saddles with the learned potential PET-MAD (118 atoms): 2,024 s on 16 vCPUs (Intel Xeon).", "rev-vdW-DF2 search for a saddle and its ends in our DFT code, with the learned potential PET-MAD choosing the steps (118 atoms): 991 s on 16 vCPUs (AMD EPYC).", "r²SCAN+rVV10 single point on a slab in our DFT code, with a search for lower electronic states, 2 runs (108 to 118 atoms): 308 to 521 s each on 16 vCPUs (Intel Xeon).", "optB88-vdW single point on a slab in our DFT code, with a search for lower electronic states, 2 runs (108 to 118 atoms): 84 to 95 s each on 16 vCPUs (AMD EPYC, Intel Xeon).", "RPBE single point on a slab in our DFT code, with a search for lower electronic states, 2 runs (108 to 118 atoms): 35 to 66 s each on 16 vCPUs (AMD EPYC).", "rev-vdW-DF2 force constants of an adsorbate by finite differences in our DFT code, 2 runs (118 atoms): 431 to 868 s each on 16 vCPUs (AMD EPYC, Intel Xeon)."]}